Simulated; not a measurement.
{"formula": "Y6Ru5Ag", "space_group": "Immm", "property": "optical response and colour of a metal", "method": {"name": "r²SCAN", "program": "dft", "known_error": "In our tests on 21 metals, its reflectance near 633 nm missed the measured one by 4 percentage points in the median, but by 19 to 28 in copper, TiN and AuAl₂, and in an earlier test by 38 in VN."}, "notes": ["The spectrum is that of independent particles, without local fields or spin–orbit coupling. The free electrons' damping isn't calculated, but taken as 0.1 eV. The transitions between bands are smeared by 0.1 eV, and their lifetimes, which would smooth peaks and dips, are left out.", "A reflectance is a flat surface's at normal incidence, and the colour is that of its mirror reflection in daylight. They and ε are means over polarisations. The film is free-standing and has that mean ε, and the sunlight is AM1.5G. The sphere is far smaller than the wavelength, and a value for a range is a mean over photon energy. The dip is the lowest clear local minimum from 390 to 750 nm, and its place is only rough.", "The lowest plasmon is taken as the first energy at which ε₁ rises through zero with an ε₂ under 2, or under 5 if that zero is sharp. The strongest peak of energy loss can lie far higher. Over 8 eV ε₁ often grazes zero, so the plasmon can be many eV wide, and another zero could have counted. Its energy hasn't been tested against measurement."], "structure": {"cell": {"a": 4.85, "b": 6.883, "c": 14.465}, "sites": [["Y", "4g", 0, 0.2386, 0], ["Y", "8l", 0, 0.256, 0.3291], ["Ru", "2b", 0, 0.5, 0.5], ["Ru", "4i", 0, 0, 0.1661], ["Ru", "4j", 0.5, 0, 0.3348], ["Ag", "2c", 0.5, 0.5, 0]], "relaxed_in": "r²SCAN", "starting_structure": "a guess, made by putting other elements into another crystal's structure, and relaxing or resizing it with learned potentials"}, "values": {"unscreened_plasma_energy_of_free_electrons_eV": 4.86, "polarisation_of_plasmon_and_onset": "none, as they are those of the mean ε", "lowest_plasmon_eV": 11.14, "interband_onset_eV": null, "reflectance_percent": {"450 nm": 40, "550 nm": 45, "633 nm": 54, "650 nm": 55}, "permittivity_at_633_nm": {"ε1": -4.0, "ε2": 12}, "dip_in_reflectance": {"wavelength_nm": 410, "reflectance_percent": 38}, "interband_ε2": {"0.5 eV": 51, "0.75 eV": 38, "1 eV": 30, "1.25 eV": 22, "1.5 eV": 19, "2 eV": 12, "3 eV": 10, "5 eV": 8.6}, "plasmonic_quality_−ε1/ε2_at_633_nm": 0.32, "colour_CIELAB": {"L*": 74, "a*": 4, "b*": 7, "C*": 8}, "sunlight_absorbed_by_an_opaque_piece_percent": 41, "daylight_through_a_10_nm_film_percent": 37, "width_of_hyperbolic_range_eV": 0.0, "absorption_of_a_small_sphere_in_water_um2_per_um3": {"400 to 700 nm": 20, "700 to 1350 nm": 6.2}, "mean_interband_ε2_from_800_to_2500_nm": 30}, "ground_state": {"method": "r²SCAN", "program": "dft", "energy_above_hull_meV_per_atom": 21, "magnetic_order": "none"}, "notes_on_the_results": {"notes": ["The free electrons' plasma energy is 4.86 eV (4.9 along a, 4.8 along b and 4.8 along c). The mean ε₁ first rises through zero at 2.32 eV, but with an ε₂ of 11 that is too damped to count as a plasmon. The lowest zero that is sharp, or has little loss, is the plasmon at 11.14 eV.", "Up to 8 eV, the mean ε₂ of the transitions between bands has a local peak of 15 at 3.8 eV. It is already over 1 at 0.3 eV, the lowest energy that is looked at, so no onset is given. A clear window, in which it stays under 1 just above the plasmon, is looked for only where the plasmon lies under 5 eV.", "At 633 nm, depending on the polarisation, it reflects 52% along a, 57% along b and 52% along c, a contrast of 5 points.", "The absorption of a small sphere of it in water has no strong, clear peak between 0.5 and 5 eV, but rises to 62 μm² per μm³ by 5 eV. The sphere's plasmon needs ε₁ near −3.5 and a small ε₂.", "From 2.25 eV to 2.53 eV, ε₁ is negative for one polarisation and positive for another. But to count as hyperbolic it has to be larger in size than ε₂ in both, and no such range is 0.05 eV wide. Within that stretch it comes nearest at 2.32 eV, where ε is 0.07 + 10i along a, −0.44 + 11i along b and 0.42 + 11i along c."]}, "run_times": {"this_property": ["r²SCAN single point with independent-particle optics (12 atoms, 243 k-points, 210 bands, k·p interpolation between the k-points): 2.8 min on 4 vCPUs (AMD EPYC)."]}}